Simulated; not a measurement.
{"formula": "Ca(SCN)2·4H2O", "space_group": "P3_221", "property": "phonon spectrum", "method": {"name": "harmonic phonons by finite displacements in r²SCAN+rVV10", "program": "The DFT code for the forces and phonopy 4.13 for the interpolation, with our own scripts for the force constants and sums", "known_error": "In our tests of r²SCAN on insulators without moments, the highest optical frequency at Γ, without any longitudinal shift, was typically 1.3% from the measured one (91 crystals) and the entropy at 298 K 1.2% (62), with nine in ten within about 6 and 4%, but one soft polar mode was 30% too low."}, "notes": ["The force constants are from frozen waves at 4 distinct wavevectors, on a superlattice that is at least 15 Å across.", "The LO–TO splitting is from Born charges and ε∞ found by perturbation theory with r²SCAN.", "The optical frequencies at Γ are without the shift of the longitudinal modes.", "The sums over the modes are given whether or not the crystal survives to each temperature, and leave out anharmonicity and thermal expansion.", "An instability between the calculated wavevectors could be missed, as could a weak one to a uniform strain.", "The Debye temperature is that of a Debye spectrum with the same mean frequency, and can lie far from the usual one, which rests on the sound waves.", "The dispersion's lines are in the reciprocal axes of the conventional cell, and run from Γ up to the wave that doubles the primitive cell. A point with * is interpolated, which is least sure for the lowest branches, and can make a real mode imaginary. At ζ = 0 the longitudinal modes have their shift for that direction. Only the lowest and the highest modes are listed, and … stands for the rest.", "The remaining notes are on the crystal's structure and ground state.", "The gap in r²SCAN+rVV10 is typically 20 to 30% too narrow, by our tests."], "structure": {"cell": {"a": 7.843, "c": 12.481}, "sites": [["Ca", "3a", 0.0017, 0, "2/3"], ["C", "6c", 0.2216, 0.7418, 0.782], ["O", "6c", 0.0154, 0.8167, 0.493], ["O", "6c", 0.0203, 0.3152, 0.6772], ["N", "6c", 0.1358, 0.7986, 0.7303], ["H", "6c", 0.0785, 0.423, 0.9622], ["H", "6c", 0.1002, 0.7917, 0.1552], ["H", "6c", 0.1159, 0.4331, 0.639], ["H", "6c", 0.1244, 0.7898, 0.4965], ["S", "6c", 0.3249, 0.66, 0.1915]], "relaxed_in": "r²SCAN+rVV10", "starting_structure": "a measured one from the Crystallography Open Database"}, "values": {"has_imaginary_modes": false, "highest_frequency_cm-1": 3633, "optical_frequencies_at_gamma_cm-1": [61, 67, 72, 72, 79, 81, 82, 82, 87, 90, 90, 94, 94, 98, 105, 108, 108, 112, 116, 116, 120, 120, 123, 123, 129, 135, 135, 137, 137, 138, 144, 148, 148, 156, 162, 162, 165, 165, 165, 186, 186, 188, 190, 193, 193, 197, 197, 199, 200, 204, 204, 211, 211, 216, 224, 224, 228, 234, 237, 237, 253, 253, 255, 271, 294, 294, 304, 305, 305, 308, 322, 322, 415, 417, 417, 418, 419, 419, 441, 448, 448, 457, 460, 463, 464, 464, 466, 466, 471, 471, 475, 477, 483, 483, 496, 496, 505, 518, 518, 541, 545, 545, 563, 563, 569, 577, 605, 605, 625, 625, 637, 637, 638, 649, 671, 679, 679, 693, 706, 706, 796, 797, 797, 798, 798, 800, 1607, 1612, 1612, 1615, 1619, 1619, 1630, 1630, 1633, 1633, 1636, 1640, 2150, 2159, 2161, 2161, 2164, 2164, 3483, 3484, 3484, 3484, 3486, 3486, 3513, 3515, 3515, 3524, 3525, 3525, 3574, 3574, 3576, 3580, 3590, 3590, 3595, 3597, 3597, 3614, 3614, 3619], "highest_longitudinal_frequency_at_gamma_cm-1": 3633, "frequencies_at_zone_boundary_cm-1": {"M": [35, 49, 55, 62, 65, 67, 69, 74, 74, 76, 80, 81, 85, 87, 90, 93, 100, 100, 102, 107, 109, 114, 116, 116, 121, 122, 129, 134, 135, 138, 140, 142, 144, 145, 149, 151, 160, 162, 167, 168, 170, 173, 178, 180, 188, 191, 192, 192, 192, 196, 199, 200, 201, 204, 210, 211, 217, 220, 221, 224, 234, 237, 238, 252, 254, 255, 271, 292, 294, 305, 305, 308, 309, 325, 330, 409, 410, 413, 416, 422, 429, 446, 452, 453, 457, 461, 462, 465, 466, 468, 469, 471, 473, 474, 475, 478, 481, 499, 499, 510, 517, 531, 536, 539, 545, 562, 563, 571, 577, 581, 582, 624, 629, 634, 634, 635, 648, 670, 681, 684, 699, 703, 706, 797, 797, 797, 799, 799, 799, 1612, 1612, 1616, 1617, 1620, 1621, 1624, 1628, 1632, 1639, 1640, 1643, 2154, 2156, 2159, 2164, 2165, 2171, 3482, 3485, 3485, 3486, 3488, 3498, 3516, 3517, 3521, 3522, 3524, 3530, 3575, 3580, 3582, 3582, 3583, 3586, 3598, 3603, 3609, 3613, 3613, 3617], "A": [36, 36, 39, 39, 58, 58, 72, 72, 80, 80, 87, 90, 90, 96, 97, 97, 102, 102, 109, 109, 109, 113, 115, 115, 120, 128, 133, 134, 135, 135, 138, 138, 143, 149, 151, 151, 153, 156, 163, 163, 173, 173, 185, 185, 185, 195, 196, 196, 196, 198, 199, 199, 205, 205, 213, 214, 214, 225, 225, 230, 230, 238, 238, 253, 253, 254, 281, 281, 298, 302, 302, 310, 316, 316, 323, 415, 415, 417, 418, 420, 420, 446, 453, 453, 460, 460, 464, 464, 465, 468, 470, 471, 471, 480, 480, 482, 482, 483, 504, 508, 508, 528, 543, 544, 544, 556, 573, 573, 604, 606, 606, 625, 630, 634, 634, 645, 645, 682, 682, 686, 697, 710, 710, 797, 797, 797, 797, 800, 800, 1608, 1608, 1615, 1616, 1616, 1623, 1624, 1630, 1634, 1634, 1638, 1638, 2160, 2160, 2161, 2164, 2164, 2164, 3483, 3483, 3485, 3485, 3485, 3486, 3515, 3515, 3516, 3524, 3525, 3525, 3574, 3575, 3575, 3587, 3587, 3591, 3596, 3596, 3600, 3606, 3626, 3626], "L": [43, 48, 54, 56, 63, 64, 70, 74, 74, 79, 79, 82, 87, 89, 91, 92, 100, 104, 106, 106, 108, 110, 115, 116, 121, 125, 126, 128, 136, 137, 142, 142, 148, 149, 151, 154, 156, 162, 165, 166, 171, 172, 176, 183, 185, 189, 191, 192, 193, 198, 198, 200, 202, 204, 210, 215, 216, 218, 219, 226, 232, 240, 241, 250, 252, 254, 281, 282, 296, 302, 303, 311, 319, 320, 328, 408, 412, 414, 416, 418, 428, 450, 453, 453, 458, 460, 463, 465, 466, 468, 469, 470, 474, 474, 475, 475, 483, 494, 501, 512, 512, 527, 537, 541, 544, 560, 570, 571, 573, 582, 582, 627, 627, 632, 632, 642, 644, 678, 680, 681, 696, 704, 707, 797, 797, 798, 799, 799, 799, 1612, 1613, 1615, 1615, 1621, 1622, 1625, 1625, 1632, 1638, 1642, 1643, 2155, 2157, 2158, 2162, 2168, 2169, 3482, 3484, 3485, 3486, 3488, 3498, 3516, 3518, 3519, 3522, 3527, 3528, 3575, 3581, 3581, 3582, 3583, 3586, 3598, 3602, 3609, 3611, 3614, 3617]}, "dispersion_cm-1": {"(ζ, 0, 0)": {"ζ = 0": [0, 0, 0, 62, 67, 72, 73, 79, 81, 82, 82, 87, 90, 91, 94, 95, 98, "…", 3597, 3609, 3614, 3614, 3619], "ζ = 1/4*": [24, 34, 50, 59, 63, 69, 70, 75, 77, 78, 83, 86, 88, 90, 93, "…", 3602, 3607, 3612, 3614, 3619], "ζ = 1/2": [35, 49, 55, 62, 65, 67, 69, 74, 74, 76, 80, 81, 85, 87, 90, "…", 3603, 3609, 3613, 3613, 3617]}, "(ζ, ζ, 0)": {"ζ = 0": [0, 0, 0, 62, 67, 72, 73, 79, 81, 82, 82, 87, 90, 91, 94, 95, 98, "…", 3597, 3609, 3614, 3614, 3619], "ζ = 1/3*": [47, 47, 51, 59, 68, 68, 69, 72, 72, 77, 80, 82, 82, 89, 89, 93, 95, 95, 111, 112, 112, 112, "…", 3584, 3584, 3600, 3604, 3604, 3614, 3615, 3615], "ζ = 1/2": [35, 49, 55, 62, 65, 67, 69, 74, 74, 76, 80, 81, 85, 87, 90, "…", 3603, 3609, 3613, 3613, 3617]}, "(0, 0, ζ)": {"ζ = 0": [0, 0, 0, 62, 67, 72, 72, 79, 82, 82, 83, 90, 90, 94, 94, 96, 98, 105, 108, 108, 112, 116, 116, "…", 3590, 3590, 3595, 3597, 3597, 3614, 3614, 3633], "ζ = 1/4*": [19, 19, 30, 52, 57, 71, 75, 77, 78, 84, 85, 86, 91, 95, 96, "…", 3596, 3599, 3609, 3620, 3631], "ζ = 1/2": [36, 36, 39, 39, 58, 58, 72, 72, 80, 80, 87, 90, 90, 96, 97, 97, 102, 102, 109, 109, 109, 113, 115, 115, "…", 3591, 3596, 3596, 3600, 3606, 3626, 3626]}}, "density_of_states": {"bin_width_cm-1": 200, "percent_of_modes": [30, 14, 21, 11, 0, 0, 0, 0, 7, 0, 4, 0, 0, 0, 0, 0, 0, 11, 3]}, "mean_frequency_cm-1": 938, "mean_frequency_by_element_cm-1": {"Ca": 201, "C": 752, "O": 373, "N": 538, "H": 1637, "S": 229}, "debye_temperature_of_the_mean_frequency_K": 1800, "widest_gap_cm-1": 1310, "branch_groups": [{"branches": 63, "range_cm-1": [0, 241], "kinetic_energy_percent": {"O": 38, "S": 23, "N": 17, "Ca": 10}}, {"branches": 3, "range_cm-1": [250, 258], "kinetic_energy_percent": {"O": 62, "Ca": 15, "H": 11}}, {"branches": 9, "range_cm-1": [271, 330], "kinetic_energy_percent": {"O": 65, "Ca": 21, "H": 11}}, {"branches": 6, "range_cm-1": [407, 429], "kinetic_energy_percent": {"H": 85}}, {"branches": 24, "range_cm-1": [441, 546], "kinetic_energy_percent": {"H": 49, "C": 34}}, {"branches": 6, "range_cm-1": [556, 606], "kinetic_energy_percent": {"H": 89}}, {"branches": 6, "range_cm-1": [624, 651], "kinetic_energy_percent": {"H": 96}}, {"branches": 6, "range_cm-1": [670, 710], "kinetic_energy_percent": {"H": 91}}, {"branches": 6, "range_cm-1": [796, 800], "kinetic_energy_percent": {"S": 40, "N": 38, "C": 21}}, {"branches": 12, "range_cm-1": [1607, 1643], "kinetic_energy_percent": {"H": 93}}, {"branches": 6, "range_cm-1": [2150, 2172], "kinetic_energy_percent": {"C": 60, "N": 40}}, {"branches": 6, "range_cm-1": [3482, 3498], "kinetic_energy_percent": {"H": 95}}, {"branches": 6, "range_cm-1": [3513, 3530], "kinetic_energy_percent": {"H": 96}}, {"branches": 12, "range_cm-1": [3574, 3633], "kinetic_energy_percent": {"H": 93}}], "zero_point_energy_meV_per_atom": 174.5, "vibrational_free_energy_meV_per_atom": {"50 K": 174, "100 K": 172, "200 K": 164, "298 K": 149, "600 K": 75, "1000 K": -67}, "vibrational_entropy_J_per_K_mol_atoms": {"50 K": 1.6, "100 K": 5.2, "200 K": 11.9, "298 K": 17.3, "600 K": 28.9, "1000 K": 38.8}, "isochoric_heat_capacity_J_per_K_mol_atoms": {"50 K": 3.3, "100 K": 7.2, "200 K": 12.1, "298 K": 14.8, "600 K": 18.3, "1000 K": 20.4}, "isochoric_specific_heat_at_298_K_J_per_g_K": 1.23, "mean_on_site_force_constant_N_per_m": {"Ca": 124, "C": 774, "O": 563, "N": 618, "H": 268, "S": 217}, "rms_displacement_along_one_axis_at_298_K_Å": {"Ca": 0.133, "C": 0.148, "O": 0.159, "N": 0.182, "H": 0.216, "S": 0.158}, "rms_displacement_along_one_axis_at_0_K_Å": {"Ca": 0.056, "C": 0.071, "O": 0.079, "N": 0.084, "H": 0.156, "S": 0.067}, "rms_displacement_by_axis_at_298_K_Å": {"Ca": {"c": 0.119, "perpendicular to c": 0.139}, "C": {"c": 0.139, "perpendicular to c": 0.152}, "O": {"c": 0.166, "perpendicular to c": 0.155}, "N": {"c": 0.165, "perpendicular to c": 0.19}, "H": {"c": 0.229, "perpendicular to c": 0.208}, "S": {"c": 0.165, "perpendicular to c": 0.154}}}, "ground_state": {"method": "r²SCAN+rVV10", "program": "dft", "energy_above_hull_meV_per_atom": 120, "magnetic_order": "none"}, "notes_on_the_results": {"notes": ["The zone's boundary is listed only where a wave doubles the cell. The softest mode there has 27% of its kinetic energy on O, 24% on S, 24% on Ca and 14% on N, and moves the atoms mostly perpendicular to c. H moves furthest."]}, "run_times": {"this_property": ["r²SCAN+rVV10 single point, 260 runs: from 8 s (57 atoms, 24 k-points) to 92 s (114 atoms, 12 k-points) on 16 vCPUs, summing to 2.8 h.", "r²SCAN DFPT permittivity and Born charges with their ground state (57 atoms, 18 k-points, further k-points of its own for the field's response): 44 s on 16 vCPUs (Intel Xeon).", "phonopy, phonon spectrum and thermal properties from given force constants (57 atoms): 17 s on 4 vCPUs (AMD EPYC).", "phonopy, phonon density of states from given force constants (57 atoms): 7 s on 4 vCPUs (AMD EPYC).", "phonopy, phonon dispersion from given force constants (57 atoms): 3 s on 4 vCPUs (AMD EPYC).", "Together these used 45 vCPU-hours."]}}